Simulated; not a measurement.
{"title": "Infrared bands before and after a step. First ligand exchange, on aminated monoclinic HfO₂(001), with 3.8 bridging NH₂ and 3.8 bridging OH per nm²: MoO₂Cl₂ binds at N–H and loses Cl as HCl", "sort": "first ligand exchange", "process": "Steps of this sort occur in a precursor's half-cycle of atomic layer deposition. These molecules and this surface are one of many combinations that were calculated for comparison, and need not be a working process.", "equation": "N–H* + MoO₂Cl₂ → N–MoO₂Cl* + HCl", "notation": "A star marks what is bound to the surface.", "surface": "aminated monoclinic HfO₂(001), with 3.8 bridging NH₂ and 3.8 bridging OH per nm²", "molecules": ["MoO₂Cl₂, dichlorodioxomolybdenum", "HCl, hydrogen chloride"], "series": [{"series": "on several surfaces: MoO₂Cl₂ binds at X–H and loses Cl as HCl", "what_changes": "the surface", "here": "aminated monoclinic HfO₂(001), with 3.8 bridging NH₂ and 3.8 bridging OH per nm²"}], "method": {"structures": "The slab was cut from the bulk crystal, with 4 trilayers, of which the lowest is held. NH₃ was split on it, at places that were sought with the learned potential PET-MAD and ranked in r²SCAN+rVV10. Its back has the same ending, which is held too. The cell has r²SCAN+rVV10's own lattice constants. A learned potential (or in a few steps a rule) proposed the step's product, and r²SCAN+rVV10 in our DFT code relaxed it and the surface before the step. Lower forms may exist. The periodic cell is 10.18 by 10.37 Å at 90°, with about 10 Å of vacuum along z. For this record each method relaxed all but the 40 held atoms again, in that same cell, by our quasi-Newton optimiser on VASP's forces, to 0.015 eV/Å unless a doubt says otherwise.", "dft": "Plane-wave PAW DFT in VASP 6.6.1, with a cutoff of 520 eV, the Γ point alone, Gaussian smearing of 0.01 eV, a dipole correction, and no spin unless a note says so. A value is r²SCAN+rVV10's unless it names another method.", "vibrations": "Each method's force constants are from central differences of its forces, at ±0.03 Å, or ±0.015 Å for an H on C, N, O, F or another H. Only the atoms whose positions are listed move: the added and the reacting groups, some other groups whose bond to H the step stretches, shortens or turns, and some of the atoms that hold them. The others are held in place, and atoms that a translation of the slab relates share their constants.", "bands": "A band gathers nearby modes with one assignment, and gives their summed intensity and their mean wavenumber, weighted by the intensities of r²SCAN+rVV10's modes. Another method's modes, and those with every moving H replaced by D, are matched by overlap, and left out where that is poor. Modes under 300 cm⁻¹ aren't given, nor the slab's own, nor most that are dark because like groups move out of phase. A band's coupling is the kinetic energy that the held neighbours would have as free masses, as a share of its own. It's stated from 4%, where the band is less sure, and the band is left out from 8%, or from 30% for a ligand's own motion. Some that are given still lie among the slab's own phonons, and would mix with them.", "assignments": "Our code makes the assignments, by each bond's share of the potential energy and the bends' kinetic energies. Shares are rough for bends, and for bonds in a ring or a bridge, so a name with a share under half is unsure too. “On” lists a group's bonded neighbours, and a dash says nothing of a bond's order. Symmetric and antisymmetric compare a bridge's bonds to like atoms, and otherwise the like bonds of the atom that is named first. A skeletal bend changes the directions of the named atom's bonds to heavy atoms. Its share is scaled down above 1100 cm⁻¹, where such motion is mostly recoil. A group is called hydrogen-bonded if its H points towards a C, N, O or F within 2.2 Å, and weakly so within 2.6 Å. Those limits are 2.3 and 2.9 Å for a heavier chalcogen or halogen, and 1.8 and 2.05 Å for a hydride. A force constant is the Cartesian one between the bond's two atoms, along the bond, and not a valence one.", "intensities": "An intensity is the usual double-harmonic one, per mole of cells, for only the named directions of the field. The normal one is from the slope of the whole cell's dipole, so it includes the slab's screening, and is that for a field in the vacuum. That slope is found from the forces in fields of ±0.1 V/Å in PBEsol, and otherwise from the displacements. The in-plane one sums both directions, from PBEsol's Born charges by perturbation theory, with no dipole correction. These are rough on so few k-points, and what their sum misses zero by is taken off the slab's own heavy atoms.", "anharmonicity": "“With anharmonicity” is an estimate for stretches of H, which takes each bond as a Morse oscillator whose exponent is from DFT's forces at ±0.06 Å, with one exponent for all of a carbon's H. It's rough for hydrogen-bonded groups."}, "known_errors": ["Against 27 measured bands of groups on oxides and nitrides, mostly as powders or films, r²SCAN+rVV10's wavenumbers (with anharmonicity for stretches of H, and otherwise harmonic) are a median 1.5% off, or 27 cm⁻¹, with 11 too high. 25 are within 6%, and the worst is 9% off. Of 24 differences of 20 cm⁻¹ or more between like bands, 19 have the right sign, and their median error is 60%. 2 more measured bands couldn't be matched with a calculated one. 1 hadn't finished, and couldn't turn the verdict. That missed our marks, which were a median of 2.5%, nine in ten within 6%, four signs in five, and differences to 50%.", "Intensities weren't checked on surfaces. In 21 measured bands of 8 small gases, r²SCAN+rVV10's are a median 18% off, and lie between 0.7 and 1.6 times the measured ones, which are themselves unsure by 10 to 20%.", "The former's intensities of over 10 km/mol changed by a median of under 1% (at most 87%).", "The former's intensities of over 10 km/mol changed by a median 3% (at most 25%).", "Wavenumbers are unscaled, and are for this one structure at rest, with its periodic images moving in phase. Overtones, Fermi resonances, line widths, temperature, other conformers and sites, and coupling to groups that are held are all left out."], "before_the_step": {"moving_atoms": "N₂H₇O₄", "modes_given": "21 of 39", "bands": [{"assignment": "antisymmetric N–H stretch of NH₂ on two Hf", "at": "N117 N119", "modes": 2, "harmonic_per_cm": {"r²SCAN+rVV10": 3556, "rev-vdW-DF2": 3456, "PBEsol": 3483}, "with_anharmonicity_per_cm": 3399, "harmonic_with_D_per_cm": 2617, "bond_Å": {"r²SCAN+rVV10": 1.014, "rev-vdW-DF2": 1.023, "PBEsol": 1.024}, "force_constant_eV_per_Å2": 40.9}, {"assignment": "symmetric N–H stretch of NH₂ on two Hf", "at": "N117 N119", "modes": 2, "harmonic_per_cm": {"r²SCAN+rVV10": 3474, "rev-vdW-DF2": 3377, "PBEsol": 3397}, "with_anharmonicity_per_cm": 3316, "harmonic_with_D_per_cm": 2512, "in_plane_intensity_km_per_mol": {"PBEsol": 0.5}, "bond_Å": {"r²SCAN+rVV10": 1.014, "rev-vdW-DF2": 1.023, "PBEsol": 1.024}, "force_constant_eV_per_Å2": 40.9}, {"assignment": "O–H stretch of hydrogen-bonded OH on two Hf", "at": "O106 O107 O108", "modes": 3, "harmonic_per_cm": {"r²SCAN+rVV10": 3069, "rev-vdW-DF2": 2900, "PBEsol": 2796}, "range_per_cm": [3069, 3082], "with_anharmonicity_per_cm": 2750, "harmonic_with_D_per_cm": 2240, "bond_Å": {"r²SCAN+rVV10": 0.997, "rev-vdW-DF2": 1.011, "PBEsol": 1.02}, "force_constant_eV_per_Å2": 33.4, "hydrogen_bond": "1.71 Å from H to O"}, {"assignment": "scissor of NH₂ on two Hf", "at": "N117 N119", "modes": 2, "harmonic_per_cm": {"r²SCAN+rVV10": 1560, "rev-vdW-DF2": 1519, "PBEsol": 1488}, "harmonic_with_D_per_cm": 1148}, {"assignment": "bend of OH on two Hf", "at": "O106 O107 O108", "modes": 3, "harmonic_per_cm": {"r²SCAN+rVV10": 1212, "rev-vdW-DF2": 1198, "PBEsol": 1205}, "range_per_cm": [1210, 1215], "harmonic_with_D_per_cm": 874, "normal_intensity_km_per_mol": {"r²SCAN+rVV10": 1.1, "rev-vdW-DF2": 1.2, "PBEsol": 1.0}}, {"assignment": "bend of OH on two Hf", "at": "O106 O107 O108", "modes": 3, "harmonic_per_cm": {"r²SCAN+rVV10": 844, "rev-vdW-DF2": 840, "PBEsol": 882}, "range_per_cm": [836, 847], "harmonic_with_D_per_cm": 614}, {"assignment": "wag of NH₂ on two Hf", "at": "N117 N119", "share_percent": 73, "mixed_with": "twist of NH₂ on two Hf (23%)", "modes": 2, "harmonic_per_cm": {"r²SCAN+rVV10": 728, "rev-vdW-DF2": 710, "PBEsol": 686}, "range_per_cm": [728, 732], "harmonic_with_D_per_cm": 563, "normal_intensity_km_per_mol": {"r²SCAN+rVV10": 1.4, "rev-vdW-DF2": 2.0, "PBEsol": 2.7}}, {"assignment": "twist of NH₂ on two Hf", "at": "N117 N119", "share_percent": 59, "mixed_with": "wag of NH₂ on two Hf (26%)", "modes": 2, "harmonic_per_cm": {"r²SCAN+rVV10": 690, "rev-vdW-DF2": 670, "PBEsol": 669}, "range_per_cm": [682, 692]}, {"assignment": "rock of NH₂ on two Hf", "at": "N117 N119", "share_percent": 76, "modes": 2, "harmonic_per_cm": {"r²SCAN+rVV10": 583, "rev-vdW-DF2": 574, "PBEsol": 561}, "range_per_cm": [581, 586], "normal_intensity_km_per_mol": {"r²SCAN+rVV10": 1.9, "rev-vdW-DF2": 1.4, "PBEsol": 1.7}}], "strongest_left_out_for_their_coupling": ["antisymmetric Hf–O stretch of OH on two Hf", "Hf–N stretch of NH₂ on two Hf", "Hf–O stretch of OH on two Hf"], "agreement": "rev-vdW-DF2's wavenumbers lie a mean 2.5% below r²SCAN+rVV10's, and it agrees on the order of 6 of 6 pairs of bands 20 to 200 cm⁻¹ apart. PBEsol's wavenumbers lie a mean 2.9% below r²SCAN+rVV10's, and it agrees on the order of 6 of 6 pairs of bands 20 to 200 cm⁻¹ apart.", "positions_Å": "O106 5.61 9.64 15.42; O107 10.70 9.64 15.42; O108 10.70 14.82 15.42; H110 11.32 10.36 15.72; H111 11.32 15.54 15.72; H112 6.23 10.36 15.72; O114 7.40 11.59 15.88; N117 8.07 9.01 16.29; N119 13.16 9.01 16.29; H121 8.73 8.31 16.61; H123 13.82 8.31 16.61; H126 7.55 9.31 17.10; H128 12.63 9.31 17.10"}, "after_the_step": {"moving_atoms": "Hf₄MoN₂H₆O₆Cl", "modes_given": "28 of 60", "bands": [{"assignment": "O–H stretch of hydrogen-bonded OH on two Hf and Mo", "at": "O106", "modes": 1, "harmonic_per_cm": {"r²SCAN+rVV10": 3613, "rev-vdW-DF2": 3462, "PBEsol": 3430}, "with_anharmonicity_per_cm": 3409, "harmonic_with_D_per_cm": 2627, "bond_Å": {"r²SCAN+rVV10": 0.971, "rev-vdW-DF2": 0.983, "PBEsol": 0.986}, "force_constant_eV_per_Å2": 44.1, "hydrogen_bond": "2.07 Å from H to O"}, {"assignment": "antisymmetric N–H stretch of weakly hydrogen-bonded NH₂ on two Hf", "at": "N119", "modes": 1, "harmonic_per_cm": {"r²SCAN+rVV10": 3522, "rev-vdW-DF2": 3416, "PBEsol": 3438}, "with_anharmonicity_per_cm": 3364, "harmonic_with_D_per_cm": 2589, "normal_intensity_km_per_mol": {"r²SCAN+rVV10": 0.2, "rev-vdW-DF2": 0.2, "PBEsol": 1.3}, "bond_Å": {"r²SCAN+rVV10": 1.016, "rev-vdW-DF2": 1.026, "PBEsol": 1.027}, "force_constant_eV_per_Å2": 40.1, "hydrogen_bond": "2.44 Å from H to Cl"}, {"assignment": "N–H stretch of NH on two Hf and Mo", "at": "N117", "modes": 1, "harmonic_per_cm": {"r²SCAN+rVV10": 3478, "rev-vdW-DF2": 3374, "PBEsol": 3401}, "with_anharmonicity_per_cm": 3319, "harmonic_with_D_per_cm": 2542, "normal_intensity_km_per_mol": {"r²SCAN+rVV10": 0.9, "rev-vdW-DF2": 0.7, "PBEsol": 1.1}, "bond_Å": {"r²SCAN+rVV10": 1.018, "rev-vdW-DF2": 1.027, "PBEsol": 1.027}, "force_constant_eV_per_Å2": 40.5}, {"assignment": "symmetric N–H stretch of weakly hydrogen-bonded NH₂ on two Hf", "at": "N119", "modes": 1, "harmonic_per_cm": {"r²SCAN+rVV10": 3449, "rev-vdW-DF2": 3347, "PBEsol": 3337}, "with_anharmonicity_per_cm": 3289, "harmonic_with_D_per_cm": 2495, "bond_Å": {"r²SCAN+rVV10": 1.017, "rev-vdW-DF2": 1.026, "PBEsol": 1.028}, "force_constant_eV_per_Å2": 39.7, "hydrogen_bond": "2.44 Å from H to Cl"}, {"assignment": "O–H stretch of hydrogen-bonded OH on two Hf", "at": "O108", "modes": 1, "harmonic_per_cm": {"r²SCAN+rVV10": 2965, "rev-vdW-DF2": 2787, "PBEsol": 2652}, "with_anharmonicity_per_cm": 2618, "harmonic_with_D_per_cm": 2164, "normal_intensity_km_per_mol": {"r²SCAN+rVV10": 0.9, "rev-vdW-DF2": 0.6, "PBEsol": 0.7}, "bond_Å": {"r²SCAN+rVV10": 1.003, "rev-vdW-DF2": 1.018, "PBEsol": 1.029}, "force_constant_eV_per_Å2": 31.2, "hydrogen_bond": "1.66 Å from H to O"}, {"assignment": "O–H stretch of hydrogen-bonded OH on two Hf", "at": "O107", "modes": 1, "harmonic_per_cm": {"r²SCAN+rVV10": 2834, "rev-vdW-DF2": 2665, "PBEsol": 2502}, "harmonic_with_D_per_cm": 2070, "normal_intensity_km_per_mol": {"r²SCAN+rVV10": 1.6, "rev-vdW-DF2": 1.2, "PBEsol": 1.4}, "bond_Å": {"r²SCAN+rVV10": 1.01, "rev-vdW-DF2": 1.026, "PBEsol": 1.038}, "force_constant_eV_per_Å2": 28.6, "hydrogen_bond": "1.61 Å from H to O"}, {"assignment": "scissor of NH₂ on two Hf", "at": "N119", "modes": 1, "harmonic_per_cm": {"r²SCAN+rVV10": 1563, "rev-vdW-DF2": 1522, "PBEsol": 1493}, "harmonic_with_D_per_cm": 1149}, {"assignment": "bend of OH on two Hf", "at": "O107", "modes": 1, "harmonic_per_cm": {"r²SCAN+rVV10": 1260, "rev-vdW-DF2": 1241, "PBEsol": 1257}, "harmonic_with_D_per_cm": 909, "normal_intensity_km_per_mol": {"r²SCAN+rVV10": 0.3, "rev-vdW-DF2": 0.3, "PBEsol": 0.3}}, {"assignment": "bend of OH on two Hf", "at": "O108", "modes": 1, "harmonic_per_cm": {"r²SCAN+rVV10": 1220, "rev-vdW-DF2": 1207, "PBEsol": 1219}, "harmonic_with_D_per_cm": 880, "normal_intensity_km_per_mol": {"r²SCAN+rVV10": 0.1, "rev-vdW-DF2": 0.1, "PBEsol": 0.0}}, {"assignment": "Mo–O stretch of O on Mo", "at": "O131", "modes": 1, "harmonic_per_cm": {"r²SCAN+rVV10": 1019, "rev-vdW-DF2": 983, "PBEsol": 999}, "harmonic_with_D_per_cm": 1017, "bond_Å": {"r²SCAN+rVV10": 1.678, "rev-vdW-DF2": 1.691, "PBEsol": 1.683}, "force_constant_eV_per_Å2": 50.5}, {"assignment": "bend of OH on two Hf and Mo", "at": "O106", "modes": 1, "harmonic_per_cm": {"r²SCAN+rVV10": 952, "rev-vdW-DF2": 930, "PBEsol": 907}, "harmonic_with_D_per_cm": 708, "normal_intensity_km_per_mol": {"r²SCAN+rVV10": 0.4, "rev-vdW-DF2": 0.5, "PBEsol": 0.0}}, {"assignment": "bend of OH on two Hf", "at": "O107 O108", "modes": 2, "harmonic_per_cm": {"r²SCAN+rVV10": 874, "rev-vdW-DF2": 873, "PBEsol": 920}, "range_per_cm": [852, 886], "harmonic_with_D_per_cm": 637}, {"assignment": "bend of NH on two Hf and Mo", "at": "N117", "modes": 1, "harmonic_per_cm": {"r²SCAN+rVV10": 869, "rev-vdW-DF2": 852, "PBEsol": 830}}, {"assignment": "Mo–O stretch of O on Hf and Mo", "at": "O130", "share_percent": 53, "mixed_with": "wag of NH₂ on two Hf (28%)", "modes": 1, "harmonic_per_cm": {"r²SCAN+rVV10": 797, "rev-vdW-DF2": 776, "PBEsol": 775}, "normal_intensity_km_per_mol": {"r²SCAN+rVV10": 1.7, "rev-vdW-DF2": 0.9, "PBEsol": 4.9}, "bond_Å": {"r²SCAN+rVV10": 1.792, "rev-vdW-DF2": 1.805, "PBEsol": 1.796}, "force_constant_eV_per_Å2": 27.1}, {"assignment": "wag of NH₂ on two Hf", "at": "N119", "share_percent": 42, "mixed_with": "Mo–O stretch of O on Hf and Mo (33%)", "modes": 1, "harmonic_per_cm": {"r²SCAN+rVV10": 785, "rev-vdW-DF2": 763, "PBEsol": 754}}, {"assignment": "bend of NH on two Hf and Mo", "at": "N117", "modes": 1, "harmonic_per_cm": {"r²SCAN+rVV10": 707, "rev-vdW-DF2": 694, "PBEsol": 673}, "normal_intensity_km_per_mol": {"r²SCAN+rVV10": 0.1, "rev-vdW-DF2": 0.1, "PBEsol": 0.2}}, {"assignment": "twist of NH₂ on two Hf", "at": "N119", "share_percent": 75, "modes": 1, "harmonic_per_cm": {"r²SCAN+rVV10": 695, "rev-vdW-DF2": 679, "PBEsol": 672}, "normal_intensity_km_per_mol": {"r²SCAN+rVV10": 0.4, "rev-vdW-DF2": 0.1, "PBEsol": 0.6}}, {"assignment": "Mo–N stretch of NH on two Hf and Mo", "at": "N117", "share_percent": 33, "mixed_with": "skeletal bend at Hf on N and five O (18%)", "modes": 1, "harmonic_per_cm": {"r²SCAN+rVV10": 664, "rev-vdW-DF2": 644, "PBEsol": 645}, "bond_Å": {"r²SCAN+rVV10": 2.063, "rev-vdW-DF2": 2.069, "PBEsol": 2.062}, "force_constant_eV_per_Å2": 7.6}, {"assignment": "Hf–N stretch of NH on two Hf and Mo", "at": "N117", "share_percent": 22, "mixed_with": "antisymmetric Hf–O stretch of OH on two Hf (18%); bend of OH on two Hf and Mo (17%)", "coupling_percent": 6, "modes": 1, "harmonic_per_cm": {"r²SCAN+rVV10": 611, "rev-vdW-DF2": 595, "PBEsol": 600}, "bond_Å": {"r²SCAN+rVV10": 2.158, "rev-vdW-DF2": 2.167, "PBEsol": 2.157}, "force_constant_eV_per_Å2": 6.7}, {"assignment": "bend of OH on two Hf and Mo", "at": "O106", "share_percent": 45, "coupling_percent": 5, "modes": 2, "harmonic_per_cm": {"r²SCAN+rVV10": 595, "rev-vdW-DF2": 581, "PBEsol": 579}, "range_per_cm": [581, 603], "by_field_per_cm": {"normal": 602, "in_plane": 594}}, {"assignment": "rock of NH₂ on two Hf", "at": "N119", "share_percent": 64, "modes": 1, "harmonic_per_cm": {"r²SCAN+rVV10": 572, "rev-vdW-DF2": 564, "PBEsol": 557}}, {"assignment": "Hf–N stretch of NH₂ on two Hf", "at": "N119", "coupling_percent": 7, "modes": 1, "harmonic_per_cm": {"r²SCAN+rVV10": 502, "rev-vdW-DF2": 490, "PBEsol": 487}, "normal_intensity_km_per_mol": {"r²SCAN+rVV10": 0.7, "rev-vdW-DF2": 0.9, "PBEsol": 0.6}, "bond_Å": {"r²SCAN+rVV10": 2.186, "rev-vdW-DF2": 2.192, "PBEsol": 2.188}, "force_constant_eV_per_Å2": 7.2}, {"assignment": "symmetric Hf–N stretch of NH on two Hf and Mo", "at": "N117", "share_percent": 33, "mixed_with": "antisymmetric Hf–O stretch of O on two Hf and Mo (29%)", "coupling_percent": 6, "modes": 1, "harmonic_per_cm": {"r²SCAN+rVV10": 498, "rev-vdW-DF2": 488, "PBEsol": 483}, "normal_intensity_km_per_mol": {"r²SCAN+rVV10": 1.0, "rev-vdW-DF2": 0.8, "PBEsol": 0.6}, "bond_Å": {"r²SCAN+rVV10": 2.2, "rev-vdW-DF2": 2.208, "PBEsol": 2.196}, "force_constant_eV_per_Å2": 5.4}, {"assignment": "Hf–O stretch of O on Hf and Mo", "at": "O130", "share_percent": 32, "mixed_with": "antisymmetric Hf–N stretch of NH on two Hf and Mo (30%)", "coupling_percent": 5, "modes": 1, "harmonic_per_cm": {"r²SCAN+rVV10": 459, "rev-vdW-DF2": 443, "PBEsol": 445}, "normal_intensity_km_per_mol": {"r²SCAN+rVV10": 0.0, "rev-vdW-DF2": 0.0, "PBEsol": 0.0}, "bond_Å": {"r²SCAN+rVV10": 2.203, "rev-vdW-DF2": 2.214, "PBEsol": 2.196}, "force_constant_eV_per_Å2": 2.0}, {"assignment": "Hf–O stretch of O on Hf and Mo", "at": "O130", "share_percent": 39, "mixed_with": "skeletal bend at Mo on Cl, N and four O (17%)", "coupling_percent": 7, "modes": 1, "harmonic_per_cm": {"r²SCAN+rVV10": 399, "rev-vdW-DF2": 385, "PBEsol": 389}, "harmonic_with_D_per_cm": 394, "normal_intensity_km_per_mol": {"r²SCAN+rVV10": 2.0, "rev-vdW-DF2": 1.6, "PBEsol": 1.7}, "bond_Å": {"r²SCAN+rVV10": 2.203, "rev-vdW-DF2": 2.214, "PBEsol": 2.196}, "force_constant_eV_per_Å2": 2.0}, {"assignment": "Mo–Cl stretch of Cl on Mo", "at": "Cl133", "share_percent": 62, "mixed_with": "skeletal bend at Hf on N and six O (16%)", "coupling_percent": 19, "modes": 1, "harmonic_per_cm": {"r²SCAN+rVV10": 327, "rev-vdW-DF2": 321, "PBEsol": 324}, "harmonic_with_D_per_cm": 324, "bond_Å": {"r²SCAN+rVV10": 2.36, "rev-vdW-DF2": 2.359, "PBEsol": 2.348}, "force_constant_eV_per_Å2": 7.5}], "strongest_left_out_for_their_coupling": ["antisymmetric Hf–O stretch of OH on two Hf", "skeletal bend at Hf on N and six O", "Hf–N stretch of NH₂ on two Hf", "Hf–O stretch of OH on two Hf", "Hf–N stretch of NH on two Hf and Mo"], "agreement": "rev-vdW-DF2's wavenumbers lie a mean 2.7% below r²SCAN+rVV10's, and it agrees on the order of 69 of 69 pairs of bands 20 to 200 cm⁻¹ apart. PBEsol's wavenumbers lie a mean 3.2% below r²SCAN+rVV10's, and it agrees on the order of 67 of 69 pairs of bands 20 to 200 cm⁻¹ apart.", "positions_Å": "Hf97 6.73 2.82 14.68; Hf98 6.80 -2.49 14.66; Hf101 8.84 0.16 14.95; Hf102 3.67 0.30 15.14; O106 5.62 -0.73 15.03; O107 10.64 -0.75 15.41; O108 10.70 4.47 15.46; H110 11.25 -0.01 15.72; H111 11.34 5.19 15.74; H112 6.00 0.04 14.58; O114 7.33 1.22 15.92; N117 7.84 -1.22 16.28; N119 2.90 -1.39 16.30; H121 8.31 -1.86 16.92; H123 3.59 -2.05 16.63; H128 2.41 -1.09 17.14; Mo129 6.44 -0.03 17.22; O130 4.84 0.74 16.95; O131 7.10 0.57 18.64; Cl133 5.60 -2.08 18.02"}, "difference_spectrum": {"about": "r²SCAN+rVV10's harmonic spectrum of the moving groups alone, after the step less before, for a field along the normal, with Gaussian lines 20 cm⁻¹ wide at half height. These are its largest peaks above 1080 cm⁻¹ that come from the bands given, each as the km/mol of one line of the same height. A band that only shifts makes a loss beside a gain, though one of the two can be too low or too weak to be listed. Gases aren't included. Nor are any groups that were held, whose intensities can change by as much or more, as an adsorbate screens or turns them.", "peaks": [{"per_cm": 3613, "mostly": "O–H stretch of hydrogen-bonded OH on two Hf and Mo"}, {"per_cm": 3556, "mostly": "antisymmetric N–H stretch of NH₂ on two Hf"}, {"per_cm": 3474, "mostly": "symmetric N–H stretch of NH₂ on two Hf"}, {"per_cm": 3449, "mostly": "symmetric N–H stretch of weakly hydrogen-bonded NH₂ on two Hf"}, {"per_cm": 3069, "mostly": "O–H stretch of hydrogen-bonded OH on two Hf"}, {"per_cm": 2834, "gain": 1.6, "mostly": "O–H stretch of hydrogen-bonded OH on two Hf"}, {"per_cm": 1559, "mostly": "scissor of NH₂ on two Hf"}, {"per_cm": 1212, "loss": 1.0, "mostly": "bend of OH on two Hf"}], "held_groups": "By PBEsol's forces in fields of ±0.1 V/Å, and with each bond as a local mode, the held bonds' stretches' summed normal intensity goes from 8 to 11 km/mol for 4 N–H and from 1 to 2 km/mol for 1 O–H."}, "run_times": ["r²SCAN+rVV10 relaxation in VASP, after a rough warm-up in PBEsol, 2 runs (128 to 131 atoms): 1,429 to 2,687 s each on 32 vCPUs (AMD EPYC, Intel Xeon).", "r²SCAN+rVV10 force constants and dipole derivatives by finite differences in VASP, after a rough warm-up in PBEsol, 9 runs (128 to 131 atoms): 2,038 to 9,026 s each on 32 vCPUs (AMD EPYC, Intel Xeon).", "rev-vdW-DF2 relaxation in VASP, after a rough warm-up in PBEsol, 2 runs (128 to 131 atoms): 1,233 to 2,308 s each on 16 vCPUs (AMD EPYC).", "rev-vdW-DF2 force constants and dipole derivatives by finite differences in VASP, after a rough warm-up in PBEsol, 7 runs (128 to 131 atoms): 1,592 to 11,391 s each on 16 vCPUs (AMD EPYC).", "PBEsol relaxation in VASP, after a rough warm-up in PBEsol, 2 runs (128 to 131 atoms): 1,445 to 1,700 s each on 16 vCPUs (AMD EPYC).", "PBEsol force constants and dipole derivatives by finite differences in VASP, after a rough warm-up in PBEsol, 7 runs (128 to 131 atoms): 955 to 7,417 s each on 16 vCPUs (AMD EPYC, Intel Xeon).", "PBEsol Born charges by perturbation theory in VASP, after a rough warm-up in PBEsol, 2 runs (128 to 131 atoms): 2,930 to 14,809 s each on 16 vCPUs (AMD EPYC).", "PBEsol forces in two fields along the normal in VASP, after a rough warm-up in PBEsol, 2 runs (128 to 131 atoms): 567 to 999 s each on 16 vCPUs (AMD EPYC)."]}